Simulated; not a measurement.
{"property": "XPS core-level shifts at a defect", "host": "monoclinic ZrO₂", "formula": "ZrO2", "space_group": "P2_1/c", "defect": "Te on a site of O", "symbol": "Te_O(+2)", "charge": 2, "series": ["Core-level shifts of Te in monoclinic ZrO₂", "Core-level shifts of the host's atoms around a guest on a site of O in monoclinic ZrO₂"], "method": "Every value is calculated by DFT, and not measured, in the plane-wave PAW program VASP 6.6.1. The cell has 144 sites, on a lattice from r²SCAN in our DFT code, with one mean-value k-point, a cutoff of 410 eV and the PAW files O, Te_GW and Zr_sv. The start is the lowest state of this charge in an earlier search of many sites, shapes and spins, in r²SCAN and HSE06. Its relaxation is in the meta-GGA r²SCAN, as a closed shell. That state's bonds, charges and core levels are used to choose at most three atoms, within 5.5 Å of the defect. On that structure, r²SCAN, the screened hybrid HSE06 and the GGA PBEsol give each one's binding energy as the difference of two total energies (ΔSCF), without and with a whole core hole. Its electron leaves the cell, the valence electrons relax, and the atoms and the other core electrons are held. The hole has no spin, and there is no spin–orbit coupling. Such an energy holds a constant of the PAW file, so only its shift is given, from a reference in the same supercell. Our own code aligns each cell with the perfect one by its far atoms' core levels, and takes out the potential of a charged defect's images, as Kumagai and Oba's point charges (Phys. Rev. B 89, 195205) in the crystal's calculated static permittivity. Bader charges are from critic2, with the smooth valence density summed in the whole density's basins, so they can differ from all-electron ones. The warm-ups start from neutral atoms' density, which in a charged cell draws a harmless warning from VASP's mixer (BRMIX).", "definitions": "A positive shift is to a higher binding energy. It's that between two peaks of one sample, with one Fermi level, in the limit of few defects. A defect that moves the Fermi level also moves all the peaks together, which isn't counted. A charged defect's own potential is counted, with no screening by free carriers or by a nearby defect of the other sign. The initial-state part is from the Kohn–Sham core level in the ground state, and the screening part is the rest, which is negative where the electrons screen the hole better than at the reference. The final state is the one that an SCF with a closed shell reached, and there are no satellites, widths or intensities. Few atoms lie beside a dilute defect, so a shift doesn't show that its peak could be seen. A small v is a vacancy.", "lab_check": "This method missed its lab check, whose mark was a mean miss of 25%. On 36 shifts of a host's atom with one or two known bonds changed, r²SCAN's mean miss was 0.63 eV, or 56% of the measured shifts' mean size (59% in HSE06 and 52% in PBEsol). Of the 34 that were measured at 0.3 eV or more, it gave 33 the right sign and 1 almost no shift, but it gave the smaller shift of Si–H in silicon the wrong sign. All are lines of O, C, Si, Ge or As, so no metal's line was checked, and none was measured at a lone defect in a bulk crystal. They are of the same bond at a surface, at an interface or in a film, where its strain, screening and charge differ. Our shift was too large in 13 of the 14 where our defect was charged (mostly O–H), and too small in 15 of the 22 where it was neutral. On 6 shifts between two forms of a guest, mostly in heavily doped or implanted samples, r²SCAN's mean miss was 2.55 eV (89%), with every sign right. Most of that miss is from two shifts in SiO₂ between forms of opposite charge, which it made about 2.5 times too large.", "known_error": "In our tests in r²SCAN, a cell about twice as large moved 35 shifts at 16 charged defects by a mean 0.02 eV (1.5% of their mean size) and at most 0.08, and 12 shifts at 6 neutral ones by a mean 0.04 eV (6%) and at most 0.15, at a deep defect in silicon. A cutoff of 600 eV with harder PAW files for the light elements moved 20 shifts by a mean 0.01 eV (0.7%). Like atoms' core levels in the perfect cells differ by up to 0.04 eV, and mostly by under 0.01, so a shift of under 0.1 eV means little. Searching 47 defects again, with three times the random moves, found a state that was over 0.1 eV lower at 5 of their 154 stable charges (3%), all in oxides.", "lines": [{"line": "Te 3d", "atom": "Te1", "which": "the defect's own Te", "neighbours_in_r²SCAN": "3 O at 2.17 to 2.64 Å and 7 Zr at 2.63 to 3.62 Å", "Bader_charge_in_r²SCAN_e": 0.22, "against": "the line of Te_O(0) in the same crystal", "shift_eV": {"r²SCAN": 2.38, "HSE06": 2.5, "PBEsol": 2.18}, "agreement_between_methods": "The three methods agree on the sign. They span 0.32 eV, or 14% of their mean size.", "parts_in_r²SCAN_eV": {"initial_state": 2.3, "screening": 0.08}, "alignment_and_images_included_in_r²SCAN_eV": 0.32, "reference_sites_in_r²SCAN": [{"neighbours": "4 Zr at 2.59 to 2.91 Å and 10 O at 2.71 to 3.20 Å", "Bader_charge_e": -0.75}]}, {"line": "Zr 3d", "atom": "Zr6", "which": "the Zr whose bonds the defect changes most, or one of several such, which is on or near a site of its own, 2.5 Å from the nearest part of the defect", "neighbours_in_r²SCAN": "6 O at 2.03 to 2.29 Å and 1 Te at 2.63 Å", "Bader_charge_in_r²SCAN_e": 2.47, "against": "the line of Zr in the perfect crystal", "note": "With the hole the far atoms feel only part of the charge that they do of a hole in the perfect crystal (64% in r²SCAN, 66% in HSE06 and 67% in PBEsol). So some charge may have fallen towards that hole, or another final state may lie close by, and this shift is less sure.", "shift_eV": {"r²SCAN": -0.28, "HSE06": -0.26, "PBEsol": -0.26}, "agreement_between_methods": "The three methods agree on the sign. They span 0.02 eV, or 8% of their mean size.", "parts_in_r²SCAN_eV": {"initial_state": 0.1, "screening": -0.38}, "alignment_and_images_included_in_r²SCAN_eV": 0.48, "reference_sites_in_r²SCAN": [{"neighbours": "7 O at 2.05 to 2.27 Å", "Bader_charge_e": 2.66}]}, {"line": "O 1s", "atom": "O3", "which": "of the O at and around the defect, the one with the largest initial-state shift, which is on or near a site of its own, 2.2 Å from the nearest part of the defect", "neighbours_in_r²SCAN": "3 Zr at 2.14 to 2.30 Å and 1 Te at 2.20 Å", "Bader_charge_in_r²SCAN_e": -1.28, "against": "the line of O on the same kind of site in the perfect crystal", "shift_eV": {"r²SCAN": 0.72, "HSE06": 0.75, "PBEsol": 0.72}, "shift_from_the_mean_line_of_all_its_sites_eV": {"r²SCAN": 0.49, "HSE06": 0.5, "PBEsol": 0.49}, "agreement_between_methods": "The three methods agree on the sign. They span 0.03 eV, or 4% of their mean size.", "parts_in_r²SCAN_eV": {"initial_state": 1.16, "screening": -0.44}, "alignment_and_images_included_in_r²SCAN_eV": 0.48, "reference_sites_in_r²SCAN": [{"share": 0.5, "neighbours": "4 Zr at 2.15 to 2.27 Å", "Bader_charge_e": -1.36, "shift_from_the_mean_eV": 0.22}, {"is_this_atom's": true, "share": 0.5, "neighbours": "3 Zr at 2.05 to 2.16 Å", "Bader_charge_e": -1.3, "shift_from_the_mean_eV": -0.22}]}], "structure_in_r²SCAN": {"shape": "One Te lies between the sites, with 3 O at 2.17 to 2.64 Å and 4 Zr at 2.63 to 2.97 Å. A 3-fold site of O is empty, 1.42 Å from the Te. The empty site of O is of kind 2 of 2, which has 3 Zr at 2.05 to 2.16 Å in the perfect crystal.", "largest_force_eV_per_Å": 0.02, "triplet_above_the_closed_shell_at_this_structure_and_k_point_eV": 2.05, "nearest_and_most_shifted_atoms": {"columns": "atom, x, y and z (Å from the defect's middle), Bader charge (e), and initial-state shift (eV; O 1s, Te 3d and Zr 3d) from its own site in the perfect crystal, or for one of the defect's own atoms from its reference", "rows": ["Te1 -0.302 0.602 0.230 +0.22 +2.30", "O2 -0.102 2.087 -1.334 -1.27 +1.02", "O3 -0.213 0.075 2.360 -1.28 +1.16", "Zr4 -1.607 -1.832 -0.524 +2.51 +0.17", "Zr5 1.190 -1.440 1.784 +2.60 +0.65", "Zr6 1.927 1.051 -1.092 +2.47 +0.10", "O7 2.613 -0.189 0.635 -1.37 +0.64", "O8 -0.607 -2.380 1.293 -1.31 +0.55", "O9 0.747 0.139 -2.651 -1.32 +0.51", "O10 -2.754 -0.201 0.794 -1.34 +0.09", "Zr11 -2.010 1.388 2.194 +2.57 +0.32", "O12 -0.213 -3.102 -1.265 -1.30 +0.45", "O13 -0.787 3.060 1.539 -1.30 +0.13", "O14 -2.127 -0.244 -1.896 -1.36 +0.40", "O15 2.139 -2.829 0.483 -1.35 +0.53", "O16 2.267 2.461 0.428 -1.35 +0.38", "O17 1.763 -2.806 3.135 -1.33 +0.70", "O18 2.695 2.527 -2.263 -1.33 +0.68"]}, "references": {"Te_O(0)": "One Te lies 0.95 Å from a 3-fold site of O, with 4 Zr at 2.59 to 2.91 Å and 8 O at 2.71 to 3.03 Å. The site of O that holds Te is of kind 2 of 2, which has 3 Zr at 2.05 to 2.16 Å in the perfect crystal."}, "primitive_cell_Å": ["5.1534 0.0000 -0.0098", "0.0000 5.2249 0.0000", "-0.8617 0.0000 5.2606"], "supercell_matrix": [[-1, -2, -1], [1, -2, 1], [-2, 1, 1]], "nearest_image_Å": 12.5}, "run_times": ["r²SCAN relaxation in VASP, with core levels and a triplet's single point, 2 runs (144 atoms): 1,261 to 1,349 s each on 16 vCPUs (AMD EPYC, Intel Xeon).", "r²SCAN relaxation of the perfect cell in VASP, with core levels and Bader charges (144 atoms): 405 s on 16 vCPUs (AMD EPYC).", "r²SCAN single point in VASP, and its Bader charges in critic2, 3 runs (144 atoms): 253 to 422 s each on 16 vCPUs (AMD EPYC, Intel Xeon).", "r²SCAN single points without a core hole and with each, in VASP, from a semilocal warm-up, 4 runs (144 atoms): 417 to 894 s each on 16 vCPUs (AMD EPYC, Intel Xeon).", "HSE06 single point without a core hole, in VASP, from a semilocal warm-up, 3 runs (144 atoms): 1,001 to 1,351 s each on 16 vCPUs (AMD EPYC).", "HSE06 single point with a core hole, in VASP, from a semilocal warm-up, 7 runs (144 atoms): 745 to 1,714 s each on 16 vCPUs (AMD EPYC).", "PBEsol single points without a core hole and with each, in VASP, from a semilocal warm-up, 4 runs (144 atoms): 239 to 562 s each on 16 vCPUs (AMD EPYC).", "PBEsol single point without a core hole, in VASP, from a semilocal warm-up (144 atoms): 140 s on 16 vCPUs (AMD EPYC)."]}